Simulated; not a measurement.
{"material": "amorphous SiO₂/largely crystalline HfO₂ with an oxide layer of 75% Na and 25% Li", "family": "dipole layers between amorphous silica and largely crystalline hafnia", "design": {"dopant": "Li", "codopant": "Na", "share": 75}, "added_cations_1e14_per_cm2": {"Li": 1.81, "Na": 5.44}, "method": "Learned potentials made this structure. NEP89 quenched the two films, and PET-MAD relaxed them, and then, with every mass set to 25 u, melted the middle of the stack at 5000 K, held it at 3200 K for 4.5 ps, cooled it to 1400 K in 9 ps and then to 100 K, and relaxed it. r²SCAN at 500 eV (PAW, Γ point, dipole correction) then relaxed it for up to 12 steps, towards 0.12 eV/Å. Atoms tagged 0 stayed where the potentials put them, and those tagged 2 moved as one body. The undoped stacks' and crystalline oxides' values were calculated beforehand in the DFT code, with the same PAW files. A threshold shift is the vacuum step of a blank, which is the same stack with a layer of HfO₂, less this stack's.", "check_against_measurements": "This method missed its check: for six elements, differences between mean shifts were 0.32 V off, where 0.25 was allowed and predicting no change gives 0.44. That supports a large change's direction, and not its size. The other quantities are unchecked. No measured shift was compared for Li. No measured shift was compared for Na.", "limits": "There is no silicon channel, gate metal or fixed charge, and the layer was put at the interface by hand. The potentials have no explicit long-range electrostatics. PET-MAD's energies favour large dipoles more than r²SCAN's do, so it probably exaggerates differences between layers. The slab's free faces can set its gap. The melt's height is fixed by an assumed volume for each oxide, which the added thickness mostly repeats.", "note": "This is one small glass. Its step scatters from glass to glass by 0.6 to 1.2 V, depending on the layer, so only the mean of many is a prediction. A state's shares are as the DFT code divides it among the atoms, and another division would give other shares.", "zero_of_the_shifts": "The blank only adds HfO₂ to HfO₂, which should shift nothing, yet its vacuum step lies 0.26 ± 0.05 V from that of the stack with no layer, for an unknown cause. So the zero of these shifts is unsure by about that much, and those from the blank were mostly more negative than the measured ones.", "threshold_shift_of_all_cells_V": {"mean": -1.454, "standard_error": 0.088, "cells": 125, "mean_from_the_stack_with_no_layer": -1.189}, "r2SCAN": {"vacuum_step_hafnia_less_silica_eV": -0.623, "slab_gap_eV": 4.127, "highest_filled_state_shares": {"O": 0.94, "Si": 0.04, "Hf": 0.01, "Li": 0.0, "Na": 0.02}, "lowest_empty_state_shares": {"O": 0.4, "Si": 0.0, "Hf": 0.6, "Li": 0.0, "Na": 0.0}, "threshold_shift_V": -1.322, "largest_force_left_eV_per_angstrom": 0.112, "dopants": {"Li": {"effective_coordination_number": 3.91, "oxygen_bond_angstrom": 2.034, "share_of_its_oxygens_on_Si": 1.0, "share_of_its_oxygens_on_Hf": 0.75}, "Na": {"effective_coordination_number": 3.71, "oxygen_bond_angstrom": 2.333, "share_of_its_oxygens_on_Si": 0.68, "share_of_its_oxygens_on_Hf": 0.55}}, "Si_O_Si_bridges": 39, "oxygens_on_one_Si": 18, "O_O_bonds": 0}, "structure_from_the_learned_potentials": {"cell_angstrom": [10.5, 10.5, 28.0], "elements": "O O O O O Si Si O Si Si Si Si O O O O O O Si O O O Si O Si Si O Si Si O O O O O O Si O O O O Si O O O O Si Si Si O O O Si Si Si O O O O O O O Si O O O Si O O Si Si O O Hf Hf O Hf Hf O Hf O O O O O Hf O O O O Hf O O Hf Hf Hf Hf Hf O Hf O O Hf Hf O O O O O O O O Hf O O Hf O Hf O O O O O Hf O O Hf O O O O O Hf O O O O Hf O Hf O O O Hf O O Li Na Na Na Li O Na Na O Na O", "tags": "111000101010110100111100010011000101110011101011010100111101110001110000212121122211121111122121111122212111222222222221211111122122211121121222111111111111", "positions_angstrom": [[7.482, 0.556, 9.986], [1.315, 7.912, 9.697], [10.359, 8.367, 12.571], [3.056, 2.138, 5.33], [9.836, 2.84, 7.623], [6.588, 8.017, 8.58], [9.436, 8.046, 11.324], [6.633, 6.939, 7.376], [2.846, 8.271, 9.392], [5.746, 5.693, 6.888], [6.126, 3.538, 11.174], [9.728, 3.36, 6.069], [9.474, 9.352, 10.359], [4.772, 3.954, 11.96], [7.892, 8.933, 8.425], [1.905, 1.427, 12.289], [4.562, 0.267, 6.498], [6.863, 2.815, 7.563], [6.456, 7.405, 11.672], [3.3, 9.916, 13.005], [9.806, 1.177, 12.163], [6.313, 7.394, 10.032], [1.737, 2.535, 6.164], [1.404, 1.349, 7.24], [3.181, 6.99, 6.743], [0.76, 6.424, 9.975], [0.522, 5.616, 8.572], [4.098, 9.515, 7.364], [4.384, 9.492, 11.874], [3.631, 7.272, 14.119], [2.936, 9.624, 8.516], [5.341, 8.984, 8.253], [10.031, 4.957, 6.194], [2.627, 1.038, 15.075], [1.696, 6.51, 6.342], [0.508, 1.918, 11.476], [5.149, 0.311, 11.291], [2.477, 4.595, 13.339], [3.284, 7.019, 8.378], [5.412, 4.876, 8.249], [3.863, 7.962, 15.585], [0.562, 1.701, 9.787], [6.054, 6.106, 12.466], [1.871, 3.975, 6.932], [7.283, 4.472, 10.682], [6.883, 3.196, 5.968], [1.124, 4.85, 12.48], [2.15, 0.444, 13.641], [3.531, 8.483, 6.241], [1.643, 5.726, 11.114], [0.426, 2.668, 5.208], [7.803, 7.786, 15.635], [5.512, 3.273, 8.363], [0.095, 1.511, 8.196], [9.74, 6.673, 10.454], [8.012, 7.633, 11.924], [0.536, 3.522, 11.676], [10.461, 5.567, 13.268], [6.562, 4.777, 5.839], [6.753, 2.257, 11.978], [3.59, 8.557, 10.78], [8.58, 10.116, 9.263], [9.449, 0.382, 8.098], [4.343, 6.039, 6.163], [8.344, 2.953, 5.361], [6.787, 0.726, 11.484], [5.417, 2.762, 9.849], [5.56, 8.55, 12.371], [0.892, 5.282, 7.034], [4.426, 1.811, 6.121], [4.299, 2.592, 7.544], [5.72, 2.302, 5.273], [7.404, 1.748, 22.362], [0.466, 3.047, 18.635], [2.151, 0.605, 22.781], [0.309, 8.397, 18.64], [3.904, 1.755, 22.361], [5.801, 9.404, 19.034], [9.296, 10.242, 13.582], [2.148, 5.858, 22.789], [0.401, 3.008, 20.783], [9.151, 8.298, 22.731], [9.341, 1.831, 18.317], [0.301, 4.126, 17.013], [3.732, 2.848, 18.592], [5.656, 0.604, 22.785], [0.774, 6.733, 17.746], [4.028, 3.989, 17.076], [5.656, 3.574, 19.081], [7.535, 3.044, 18.545], [1.853, 1.771, 18.046], [0.399, 5.533, 20.974], [3.899, 7.008, 22.359], [2.205, 0.002, 16.993], [9.152, 9.666, 21.252], [5.618, 5.38, 16.71], [7.312, 7.906, 18.799], [6.052, 6.507, 18.425], [9.551, 5.598, 17.464], [2.53, 8.785, 16.037], [9.149, 5.856, 22.792], [0.401, 1.751, 22.362], [5.653, 9.669, 21.256], [8.989, 0.667, 15.312], [5.651, 5.86, 22.788], [4.106, 0.914, 17.652], [9.049, 9.533, 19.087], [2.199, 4.108, 19.184], [7.404, 0.283, 20.964], [5.651, 3.046, 22.736], [9.152, 3.043, 22.744], [2.15, 9.672, 21.253], [2.148, 8.299, 22.725], [0.4, 8.259, 20.772], [7.402, 7.005, 22.361], [0.4, 0.286, 20.966], [9.151, 4.415, 21.27], [7.411, 3.006, 20.783], [5.648, 8.301, 22.731], [0.26, 9.867, 17.117], [3.902, 8.26, 20.773], [9.06, 6.789, 15.96], [4.372, 5.457, 13.333], [7.584, 8.93, 16.919], [7.018, 1.252, 17.488], [8.928, 0.237, 17.198], [2.071, 9.406, 18.938], [7.406, 8.255, 20.775], [3.9, 5.532, 20.976], [8.381, 8.608, 14.42], [3.905, 0.286, 20.969], [5.651, 4.42, 21.267], [2.153, 3.046, 22.736], [9.183, 4.244, 19.161], [7.533, 4.453, 17.14], [7.549, 10.365, 12.56], [0.4, 7.007, 22.358], [4.027, 6.739, 16.65], [5.66, 10.285, 17.294], [9.15, 0.6, 22.782], [9.047, 6.979, 18.856], [7.403, 5.532, 20.975], [2.148, 4.419, 21.265], [3.903, 3.008, 20.779], [5.001, 9.144, 15.827], [1.665, 8.381, 13.361], [8.382, 5.026, 12.547], [3.807, 7.329, 18.81], [2.194, 5.394, 16.663], [9.822, 7.111, 14.047], [0.839, 10.115, 13.964], [3.608, 2.19, 11.046], [8.732, 4.767, 9.152], [5.144, 4.628, 14.849], [3.608, 2.992, 15.043], [6.525, 6.846, 15.583]]}, "structure_after_r2SCAN": {"cell_angstrom": [10.5, 10.5, 28.0], "elements": "O O O O O Si Si O Si Si Si Si O O O O O O Si O O O Si O Si Si O Si Si O O O O O O Si O O O O Si O O O O Si Si Si O O O Si Si Si O O O O O O O Si O O O Si O O Si Si O O Hf Hf O Hf Hf O Hf O O O O O Hf O O O O Hf O O Hf Hf Hf Hf Hf O Hf O O Hf Hf O O O O O O O O Hf O O Hf O Hf O O O O O Hf O O Hf O O O O O Hf O O O O Hf O Hf O O O Hf O O Li Na Na Na Li O Na Na O Na O", "tags": "111000101010110100111100010011000101110011101011010100111101110001110000212121122211121111122121111122212111222222222221211111122122211121121222111111111111", "positions_angstrom": [[7.474, 0.609, 9.945], [1.282, 7.934, 9.665], [10.306, 8.262, 12.555], [3.056, 2.138, 5.33], [9.836, 2.84, 7.623], [6.588, 8.017, 8.58], [9.348, 7.972, 11.328], [6.633, 6.939, 7.376], [2.823, 8.258, 9.371], [5.746, 5.693, 6.888], [6.02, 3.45, 11.181], [9.728, 3.36, 6.069], [9.374, 9.327, 10.416], [4.574, 3.869, 11.793], [7.892, 8.933, 8.425], [1.854, 1.457, 12.24], [4.562, 0.267, 6.498], [6.863, 2.815, 7.563], [6.388, 7.351, 11.657], [3.243, 9.899, 12.891], [9.73, 1.182, 12.102], [6.296, 7.405, 10.024], [1.737, 2.535, 6.164], [1.404, 1.349, 7.24], [3.181, 6.99, 6.743], [0.709, 6.459, 9.956], [0.522, 5.616, 8.572], [4.098, 9.515, 7.364], [4.358, 9.413, 11.828], [3.441, 7.196, 13.852], [2.936, 9.624, 8.516], [5.341, 8.984, 8.253], [10.031, 4.957, 6.194], [2.591, 0.919, 14.987], [1.696, 6.51, 6.342], [0.451, 1.91, 11.442], [5.11, 0.197, 11.155], [2.277, 4.486, 13.314], [3.284, 7.019, 8.378], [5.412, 4.876, 8.249], [3.617, 7.793, 15.363], [0.573, 1.68, 9.766], [5.855, 6.042, 12.345], [1.871, 3.975, 6.932], [7.24, 4.361, 10.812], [6.883, 3.196, 5.968], [0.955, 4.81, 12.433], [2.099, 0.406, 13.536], [3.531, 8.483, 6.241], [1.538, 5.752, 11.138], [0.426, 2.668, 5.208], [7.636, 7.646, 15.436], [5.512, 3.273, 8.363], [0.095, 1.511, 8.196], [9.673, 6.674, 10.374], [7.95, 7.486, 11.958], [0.404, 3.525, 11.535], [10.256, 5.451, 13.23], [6.562, 4.777, 5.839], [6.557, 2.161, 12.037], [3.598, 8.446, 10.751], [8.565, 10.12, 9.265], [9.449, 0.382, 8.098], [4.343, 6.039, 6.163], [8.344, 2.953, 5.361], [6.712, 0.676, 11.422], [5.433, 2.675, 9.81], [5.542, 8.519, 12.393], [0.892, 5.282, 7.034], [4.426, 1.811, 6.121], [4.299, 2.592, 7.544], [5.72, 2.302, 5.273], [7.246, 1.476, 22.128], [0.301, 2.83, 18.392], [1.993, 0.332, 22.547], [0.146, 8.149, 18.4], [3.745, 1.482, 22.127], [5.647, 9.18, 18.836], [9.228, 10.196, 13.489], [1.99, 5.586, 22.555], [0.242, 2.736, 20.549], [8.993, 8.025, 22.497], [9.166, 1.602, 18.164], [0.107, 3.886, 16.753], [3.573, 2.638, 18.357], [5.497, 0.332, 22.551], [0.602, 6.498, 17.481], [3.908, 3.784, 16.844], [5.492, 3.375, 18.87], [7.361, 2.835, 18.315], [1.658, 1.55, 17.776], [0.24, 5.261, 20.74], [3.74, 6.736, 22.125], [2.066, -0.228, 16.81], [8.993, 9.393, 21.018], [5.46, 5.204, 16.465], [7.148, 7.678, 18.572], [5.86, 6.311, 18.176], [9.368, 5.364, 17.214], [2.221, 8.557, 15.715], [8.99, 5.584, 22.558], [0.242, 1.479, 22.128], [5.494, 9.397, 21.022], [8.894, 0.626, 15.188], [5.492, 5.588, 22.554], [3.942, 0.689, 17.551], [8.883, 9.284, 18.862], [2.035, 3.872, 18.941], [7.245, 0.011, 20.73], [5.492, 2.774, 22.502], [8.993, 2.77, 22.51], [1.992, 9.4, 21.019], [1.989, 8.027, 22.491], [0.242, 7.987, 20.538], [7.243, 6.733, 22.127], [0.242, 0.014, 20.732], [8.992, 4.143, 21.036], [7.252, 2.734, 20.549], [5.489, 8.028, 22.497], [0.102, 9.662, 16.93], [3.743, 7.988, 20.539], [8.852, 6.597, 15.745], [4.17, 5.353, 13.146], [7.379, 8.757, 16.729], [6.847, 1.064, 17.292], [8.774, 0.039, 17.032], [1.941, 9.128, 18.686], [7.247, 7.983, 20.541], [3.742, 5.26, 20.742], [8.306, 8.56, 14.34], [3.746, 0.014, 20.735], [5.492, 4.148, 21.032], [1.994, 2.773, 22.502], [9.018, 4.028, 18.915], [7.353, 4.248, 16.89], [7.493, 10.287, 12.46], [0.241, 6.735, 22.124], [3.817, 6.526, 16.364], [5.499, 10.095, 17.13], [8.991, 0.327, 22.548], [8.877, 6.74, 18.608], [7.244, 5.26, 20.741], [1.99, 4.146, 21.031], [3.744, 2.736, 20.545], [4.71, 8.987, 15.707], [1.602, 8.301, 13.454], [8.043, 4.913, 12.906], [3.583, 7.075, 18.56], [1.996, 5.131, 16.358], [9.737, 7.044, 13.979], [0.761, 10.116, 13.83], [3.513, 2.034, 10.781], [9.018, 4.329, 9.599], [5.019, 4.489, 14.595], [3.463, 2.894, 14.797], [6.349, 6.716, 15.329]]}, "run_times": ["melt and quench of 2 cells with the learned potential PET-MAD, 64 runs (156 atoms): 2,071 to 7,393 s each on 4 vCPUs (AMD EPYC, Intel Xeon).", "r²SCAN relaxation, 126 runs (156 atoms): 105 to 1,042 s each on 16 vCPUs (AMD EPYC, Intel Xeon).", "HSE06 single point, 4 runs (156 atoms): 309 to 415 s each on 16 vCPUs (AMD EPYC)."]}